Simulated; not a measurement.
{"formula": "K2ZnSn2Se6", "space_group": "P4/ncc", "property": "relaxed structure and ground state", "method": {"name": "r²SCAN+rVV10", "program": "dft", "spin_orbit_shift_from": {"band gap": "r²SCAN+rVV10+SOC", "formation energy": "r²SCAN+rVV10+SOC"}, "in_general": "The crystal is relaxed with density functional theory in a plane-wave PAW code, using r²SCAN+rVV10, with spin. That is r²SCAN, a meta-GGA functional, with the nonlocal rVV10 term for dispersion forces. DFT starts from a learned potential's guess (PET-MAD or PET-OMat) where that lies near the starting structure, and from the starting structure too where the guess goes far. A few collinear magnetic orders are tried wherever a moment survives, and the relaxation keeps the starting symmetry unless such an order lowers it. All this is at 0 K, for perfectly ordered crystals, without zero-point energy, spin–orbit coupling or a Hubbard U."}, "structure": {"origin_choice": 2, "cell": {"a": 8.144, "c": 19.582}, "sites": [["K", "4c", 0.25, 0.25, 0.0242], ["K", "4c", 0.25, 0.25, 0.324], ["Zn", "4b", 0.75, 0.25, 0], ["Sn", "8e", 0.75, 0.25, 0.1613], ["Se", "8f", 0.0838, 0.9162, 0.25], ["Se", "16g", 0.0701, 0.5924, 0.0806]], "relaxed_in": "r²SCAN+rVV10", "starting_structure": "a measured one from the Crystallography Open Database", "before_relaxation": {"space_group": "P4/ncc", "origin_choice": 2, "cell": {"a": 8.151, "c": 19.57}, "sites": [["K", "4c", 0.25, 0.25, 0.0252], ["K", "4c", 0.25, 0.25, 0.3234], ["Zn", "4b", 0.75, 0.25, 0], ["Sn", "8e", 0.75, 0.25, 0.1617], ["Se", "8f", 0.0853, 0.9147, 0.25], ["Se", "16g", 0.0711, 0.5924, 0.0815]]}}, "values": {"volume_Å3_per_atom": 29.52, "density_g_per_cm3": 4.37, "formation_energy_eV_per_atom": -0.858, "cohesive_energy_eV_per_atom": 3.28, "band_gap_eV": 1.88, "least_direct_gap_eV": 1.94, "formation_energy_with_spin_orbit_eV_per_atom": -0.856, "band_gap_with_spin_orbit_eV": 1.83, "magnetic_order": "none"}, "measured": ["Measured at an unlisted temperature: a = 8.151 Å and c = 19.570 Å (Zhou et al., Dalton Transactions, 2016; COD 7038846). The relaxed volume is 0.1% smaller. In the measured cell, the relaxed fractional coordinates put every atom within 0.02 Å of its measured place."], "notes_on_the_results": {"notes": ["Relaxed K₂ZnSn₂Se₆: space group P4/ncc, 44 atoms in the primitive cell, 29.52 Å³ per atom, 4.37 g/cm³", "Neighbours: K1 has 8 Se (4 at 3.34 and 4 at 3.56 Å). K2 has 8 Se (4 at 3.36 and 4 at 3.45 Å). Zn has 4 Se at 2.51 Å [ZnSe₄ tetrahedron, angles 102 to 113°]. Sn has 4 Se (2 at 2.51 and 2 at 2.59 Å) [SnSe₄ tetrahedron, angles 96 to 117°]. Se1 has 2 Sn at 2.59 Å (84° apart) and 2 K at 3.36 Å. Se2 has 1 Zn at 2.51 Å, 1 Sn at 2.51 Å (Zn–Se–Sn 78°) and 3 K (1 at 3.34, 1 at 3.45 and 1 at 3.56 Å). The shortest Zn–Sn distance is 3.16 Å, Sn–Sn 3.48 Å and K–K 3.92 Å.", "Formation energy: −0.858 eV per atom, from bcc K (space group Im-3m), hcp Zn (space group P6_3/mmc), grey Sn (space group Fd-3m) and trigonal Se (space group P3_121).", "Magnetism: no moments survive from a start with parallel spins.", "Band gap (r²SCAN+rVV10): 1.88 eV, indirect, from a point near k = (0.23, 0.23, 0) to Γ. At their nearest, the two edges' k-points lie 0.25 Å⁻¹ apart. The least direct gap is 1.94 eV, at Γ. Here k is in the reciprocal axes of the conventional cell.", "Band gap in r²SCAN+rVV10, with spin–orbit coupling: 1.83 eV, against 1.88 eV without it. With it the gap is direct, or nearly so.", "In r²SCAN+rVV10 the coupling raises the formation energy by 0.002 eV per atom, to −0.856."]}, "run_times": {"this_calculation": ["The learned potential PET-MAD, first guess at the structure, which DFT may not use (44 atoms): 12 s on 4 vCPUs (Intel Xeon).", "r²SCAN+rVV10 single point, 2 runs (44 atoms): 32 s (32 k-points) and 43 s (8 k-points, spin-polarised) on 16 vCPUs.", "r²SCAN+rVV10 single point (44 atoms, 9 k-points): 22 s on 4 vCPUs (AMD EPYC).", "r²SCAN+rVV10 relaxation (44 atoms, 8 k-points, 6 steps): 42 s on 16 vCPUs (Intel Xeon).", "r²SCAN+rVV10 single point with band energies, 2 runs (44 atoms, 8 k-points): 36 s (bands at 34 k-points) and 43 s (bands at 47 k-points) on 16 vCPUs.", "r²SCAN+rVV10+SOC single point with band energies, 2 runs (44 atoms, 9 k-points, bands at 11 k-points): 81 s to 2.4 min each on 16 vCPUs (Intel Xeon).", "Together these used 1.9 vCPU-hours."]}}